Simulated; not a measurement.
{"material": "amorphous La₀.₈Y₀.₂O₁.₀₉N₀.₂₇ on InAs", "family": "amorphous insulators on silicon, germanium and other cubic channels", "design": {"channel": "InAs", "host": "La", "guest": "Y", "share": 0.2, "nitrogen": 0.2}, "what": "one periodic stack of partly crystallised La₀.₈Y₀.₂O₁.₀₉N₀.₂₇ and InAs(001), with two interfaces", "formula": "In48La48Y12As40N18O75", "method": "A stack is periodic, with two abrupt interfaces on InAs(001), and has no native oxide, interlayer, hydrogen or fixed charge. Both of the channel's faces end in In. The insulator has just enough extra anions to take the electrons of the faces' cut bonds. The insulator was melted and quenched between the faces by the learned potential PET-MAD, with every mass set to 25 u, under restraints that keep the channel whole, its back bonds free of anions, the anions apart and the film unpolarised. Then r²SCAN relaxed it for up to about eight steps at one k-point, with the channel's inner planes held, and lined up the two sides by the potentials at their atoms. The insulator's edges are medians over 6 cells of the glass alone, which PET-MAD quenched and r²SCAN relaxed. They are from PBE0 with 1/ε∞ of exact exchange, in one snapshot of PET-MAD's zero-point and 300 K vibrations. The channel's edges are HSE06's at r²SCAN's lattice, with the valence edge raised as spin–orbit coupling raises r²SCAN's. The code is our DFT code, but for the channel's lattice and spin–orbit shift and the glass's ε∞, which are VASP's.", "check_against_measurements": {"summary": "This method failed its check, against internal photoemission from one group on 12 channels and photoemission from seven groups on silicon. Between channels, a change in the insulator's conduction edge over the channel's valence edge was 0.68 eV off (root mean square), where 0.5 was allowed and predicting no change gives 0.70. A change of insulator was 0.69 eV off for electrons, against 0.64, and 0.87 for holes, against 0.92. Without silica, both were about twice as far off as predicting no change. Against internal photoemission, the conduction edges of insulators other than silica lay 0.5 eV too low on silicon, on average, and 0.5 eV too high on germanium. Barriers for holes were 0.7 eV too high on average, and Al₂O₃'s and HfO₂'s on silicon 0.9 to 2.3 eV too high. Nine of the alloy channels weren't compared, SiGe among them. The channel's gap, which the barrier for electrons subtracts, is unchecked, as are the density, the permittivity and the bonds.", "properties": {}}, "caveats": ["The potential feels no long-range field, and it sets where the ions near the interface end up, and so the interface's dipole. Melting eight pairs again in r²SCAN moved their mean barriers by up to 0.7 eV, and the standard errors leave that out.", "A stack has a gap if r²SCAN gives it over 0.3 eV at its one k-point. The others are averaged in, and the mean is unsound if they are the majority.", "By our own rule, a cell is partly crystallised if its cations' strongest Bragg peak is over half a perfect crystal's. Glassy ones have 0.15 to 0.4 of it, and some lie between.", "The hybrid's gaps of these glasses can miss those of real films by about 2 eV either way. Silica's is 9.9 eV against a measured 8.9 (Afanas'ev and Stesmans, 2000)."], "this_stack": {"electron_barrier_ev": 2.035, "hole_barrier_ev": 1.016, "r2scan_gap_at_one_k_point_ev": 0.226}, "mean_of_all_stacks": {"electron_barrier_ev": 2.286, "hole_barrier_ev": 0.764, "percent_with_a_gap": 70.0}, "partly_crystallised": true, "strongest_bragg_peak_of_the_cations": 0.699, "mean_atom_of_the_channel_faces": {"bonds_to_insulator_anions": 1.938, "bonds_to_insulator_cations": 0.0, "bonds_along_the_face": 0.125, "share_with_under_four_bonds": 0.062}, "largest_force_left_ev_angstrom": 0.669, "quench_ps": 13.8, "structure_from_learned_potential": {"lattice_angstrom": [[12.219, 0.0, 0.0], [0.0, 12.219, 0.0], [0.0, 0.0, 35.015]], "sites_fractional": [["In", 0.9857, 0.9866, 0.4358], ["In", 0.2708, 0.2711, 0.4406], ["In", 0.0199, 0.5242, 0.4399], ["In", 0.2502, 0.7369, 0.4474], ["In", 0.5451, 0.0473, 0.4341], ["In", 0.706, 0.2166, 0.4383], ["In", 0.4704, 0.4728, 0.43], ["In", 0.7737, 0.7762, 0.4387], ["As", 0.1285, 0.3799, 0.3966], ["As", 0.3763, 0.1307, 0.3953], ["As", 0.1364, 0.8754, 0.3981], ["As", 0.3757, 0.6365, 0.3956], ["As", 0.6359, 0.3818, 0.3959], ["As", 0.8749, 0.1348, 0.397], ["As", 0.6289, 0.8797, 0.3956], ["As", 0.8794, 0.6299, 0.3957], ["In", 0.0045, 0.2545, 0.3504], ["In", 0.2514, 0.0025, 0.3497], ["In", 0.0058, 0.755, 0.35], ["In", 0.251, 0.5038, 0.3498], ["In", 0.5026, 0.254, 0.3489], ["In", 0.7546, 0.0029, 0.3497], ["In", 0.5046, 0.7555, 0.3497], ["In", 0.7582, 0.5078, 0.3486], ["As", 0.125, 0.125, 0.3053], ["As", 0.375, 0.375, 0.3053], ["As", 0.125, 0.625, 0.3053], ["As", 0.375, 0.875, 0.3053], ["As", 0.625, 0.125, 0.3053], ["As", 0.875, 0.375, 0.3053], ["As", 0.625, 0.625, 0.3053], ["As", 0.875, 0.875, 0.3053], ["In", 0.0, 0.0, 0.2617], ["In", 0.25, 0.25, 0.2617], ["In", 0.0, 0.5, 0.2617], ["In", 0.25, 0.75, 0.2617], ["In", 0.5, 0.0, 0.2617], ["In", 0.75, 0.25, 0.2617], ["In", 0.5, 0.5, 0.2617], ["In", 0.75, 0.75, 0.2617], ["As", 0.125, 0.375, 0.2181], ["As", 0.375, 0.125, 0.2181], ["As", 0.125, 0.875, 0.2181], ["As", 0.375, 0.625, 0.2181], ["As", 0.625, 0.375, 0.2181], ["As", 0.875, 0.125, 0.2181], ["As", 0.625, 0.875, 0.2181], ["As", 0.875, 0.625, 0.2181], ["In", 0.0, 0.25, 0.1745], ["In", 0.25, 0.0, 0.1745], ["In", 0.0, 0.75, 0.1745], ["In", 0.25, 0.5, 0.1745], ["In", 0.5, 0.25, 0.1745], ["In", 0.75, 0.0, 0.1745], ["In", 0.5, 0.75, 0.1745], ["In", 0.75, 0.5, 0.1745], ["As", 0.125, 0.125, 0.1309], ["As", 0.375, 0.375, 0.1309], ["As", 0.125, 0.625, 0.1309], ["As", 0.375, 0.875, 0.1309], ["As", 0.625, 0.125, 0.1309], ["As", 0.875, 0.375, 0.1309], ["As", 0.625, 0.625, 0.1309], ["As", 0.875, 0.875, 0.1309], ["In", 0.0003, 0.9979, 0.0871], ["In", 0.2481, 0.2548, 0.0877], ["In", 0.0055, 0.4972, 0.0873], ["In", 0.2559, 0.7431, 0.0877], ["In", 0.5018, 0.9986, 0.0885], ["In", 0.7464, 0.2542, 0.0878], ["In", 0.5035, 0.4935, 0.0866], ["In", 0.7545, 0.7515, 0.0877], ["As", 0.1416, 0.3903, 0.0399], ["As", 0.3778, 0.1281, 0.0465], ["As", 0.1355, 0.8738, 0.0441], ["As", 0.3687, 0.6076, 0.0437], ["As", 0.6273, 0.372, 0.038], ["As", 0.8589, 0.1179, 0.0443], ["As", 0.631, 0.8806, 0.0434], ["As", 0.8957, 0.6391, 0.0439], ["In", 0.0134, 0.2382, 0.0157], ["In", 0.2493, 0.0123, 0.003], ["In", 0.0261, 0.7548, 0.9955], ["In", 0.2773, 0.5007, 0.9809], ["In", 0.4849, 0.2368, 0.9944], ["In", 0.695, 0.0371, 0.9955], ["In", 0.501, 0.7416, 0.0097], ["In", 0.7414, 0.5407, 0.0083], ["O", 0.367, 0.2446, 0.5959], ["La", 0.5596, 0.7256, 0.8789], ["O", 0.6073, 0.6998, 0.8164], ["La", 0.2133, 0.2461, 0.9452], ["La", 0.9864, 0.0291, 0.9438], ["La", 0.0484, 0.4259, 0.7774], ["O", 0.2935, 0.2352, 0.8845], ["N", 0.5771, 0.4571, 0.5275], ["N", 0.365, 0.5881, 0.936], ["O", 0.9542, 0.4859, 0.8886], ["O", 0.4066, 0.8301, 0.971], ["O", 0.1649, 0.933, 0.8316], ["N", 0.381, 0.3898, 0.4703], ["O", 0.8333, 0.2652, 0.884], ["O", 0.0463, 0.3409, 0.5674], ["La", 0.5299, 0.5021, 0.813], ["O", 0.1692, 0.4247, 0.9293], ["N", 0.964, 0.8356, 0.9492], ["La", 0.3986, 0.2598, 0.5293], ["Y", 0.2338, 0.59, 0.6498], ["O", 0.6247, 0.1481, 0.6548], ["Y", 0.203, 0.3278, 0.5983], ["N", 0.8788, 0.884, 0.4697], ["La", 0.7123, 0.7587, 0.5445], ["La", 0.9663, 0.9608, 0.833], ["O", 0.1541, 0.8793, 0.7189], ["La", 0.9852, 0.4978, 0.6771], ["O", 0.1424, 0.6368, 0.9721], ["Y", 0.2765, 0.7399, 0.9359], ["O", 0.7281, 0.6709, 0.484], ["O", 0.6185, 0.608, 0.6488], ["O", 0.5477, 0.5347, 0.8805], ["Y", 0.8324, 0.809, 0.9064], ["N", 0.2399, 0.8282, 0.4991], ["O", 0.8387, 0.3673, 0.6489], ["La", 0.0711, 0.9815, 0.6703], ["La", 0.775, 0.4883, 0.4889], ["Y", 0.5114, 0.9875, 0.5398], ["La", 0.7711, 0.9986, 0.6335], ["N", 0.1382, 0.1652, 0.6239], ["O", 0.1161, 0.1201, 0.9885], ["O", 0.8082, 0.4729, 0.9576], ["O", 0.3326, 0.1051, 0.8084], ["O", 0.0193, 0.0569, 0.4969], ["La", 0.0057, 0.4937, 0.9528], ["O", 0.3055, 0.4396, 0.5578], ["Y", 0.5202, 0.5288, 0.6941], ["La", 0.5059, 0.0383, 0.8142], ["O", 0.4123, 0.6643, 0.715], ["O", 0.8713, 0.6059, 0.7173], ["O", 0.6148, 0.6332, 0.9843], ["O", 0.3935, 0.4572, 0.6501], ["O", 0.5824, 0.362, 0.6911], ["N", 0.3187, 0.0143, 0.5531], ["O", 0.6437, 0.8922, 0.9074], ["O", 0.1559, 0.4208, 0.6482], ["O", 0.3715, 0.8374, 0.8893], ["Y", 0.4697, 0.9631, 0.9345], ["O", 0.2952, 0.0343, 0.9448], ["O", 0.7566, 0.8087, 0.6108], ["La", 0.7737, 0.7308, 0.6785], ["La", 0.953, 0.2208, 0.6227], ["O", 0.3896, 0.8719, 0.794], ["La", 0.2223, 0.2904, 0.6997], ["O", 0.0791, 0.8502, 0.5571], ["La", 0.487, 0.2547, 0.8898], ["O", 0.4552, 0.009, 0.4828], ["O", 0.7213, 0.4493, 0.8192], ["O", 0.8067, 0.0857, 0.9518], ["La", 0.0771, 0.0341, 0.5673], ["La", 0.5104, 0.0341, 0.6909], ["O", 0.8692, 0.1583, 0.562], ["N", 0.387, 0.3483, 0.962], ["N", 0.608, 0.5454, 0.5373], ["La", 0.771, 0.6149, 0.7776], ["Y", 0.0111, 0.3017, 0.8708], ["La", 0.2746, 0.5925, 0.7549], ["La", 0.0072, 0.2658, 0.5055], ["Y", 0.3098, 0.0738, 0.6175], ["O", 0.1626, 0.1277, 0.7316], ["O", 0.6514, 0.9013, 0.6754], ["O", 0.2009, 0.6727, 0.8804], ["O", 0.8778, 0.9806, 0.89], ["O", 0.5607, 0.163, 0.5444], ["La", 0.2927, 0.4996, 0.8796], ["N", 0.2518, 0.3943, 0.7558], ["O", 0.1573, 0.7079, 0.7927], ["La", 0.2715, 0.8197, 0.5686], ["La", 0.4513, 0.5205, 0.5888], ["Y", 0.7365, 0.4879, 0.6197], ["O", 0.9777, 0.2985, 0.9589], ["N", 0.9758, 0.263, 0.8079], ["La", 0.9776, 0.5232, 0.5645], ["La", 0.8158, 0.0432, 0.5034], ["N", 0.967, 0.4581, 0.4955], ["O", 0.3745, 0.6205, 0.8201], ["La", 0.03, 0.7744, 0.4993], ["O", 0.3666, 0.6769, 0.6137], ["O", 0.3786, 0.1702, 0.6744], ["La", 0.7063, 0.272, 0.5554], ["N", 0.1345, 0.6228, 0.4702], ["La", 0.9758, 0.1627, 0.7432], ["O", 0.9523, 0.5831, 0.7932], ["La", 0.2242, 0.47, 0.4985], ["La", 0.7122, 0.0622, 0.8878], ["La", 0.0335, 0.6339, 0.849], ["O", 0.9599, 0.9751, 0.7669], ["O", 0.8, 0.451, 0.5612], ["O", 0.4141, 0.3723, 0.8395], ["O", 0.1416, 0.4223, 0.8397], ["O", 0.729, 0.7837, 0.7468], ["La", 0.7408, 0.2572, 0.6942], ["O", 0.6952, 0.9446, 0.5352], ["Y", 0.2842, 0.7742, 0.8348], ["La", 0.7629, 0.9733, 0.7555], ["O", 0.4617, 0.0591, 0.881], ["La", 0.2708, 0.2872, 0.8111], ["O", 0.1863, 0.9323, 0.6198], ["O", 0.0854, 0.1397, 0.8951], ["O", 0.5964, 0.5678, 0.7503], ["O", 0.9521, 0.9777, 0.6113], ["La", 0.2661, 0.0098, 0.4863], ["N", 0.5728, 0.1147, 0.9611], ["O", 0.7342, 0.6644, 0.896], ["O", 0.7825, 0.2682, 0.4918], ["O", 0.5951, 0.3796, 0.6018], ["N", 0.1336, 0.6071, 0.706], ["O", 0.9062, 0.698, 0.5472], ["O", 0.5667, 0.978, 0.7542], ["La", 0.5249, 0.7917, 0.6292], ["O", 0.5193, 0.8175, 0.5658], ["O", 0.8768, 0.5975, 0.6297], ["N", 0.8819, 0.1145, 0.6763], ["O", 0.4316, 0.9495, 0.6405], ["La", 0.5278, 0.4943, 0.9493], ["O", 0.6065, 0.1893, 0.8421], ["O", 0.7585, 0.0177, 0.8202], ["La", 0.2593, 0.0472, 0.8758], ["La", 0.7811, 0.2773, 0.9528], ["O", 0.9399, 0.8261, 0.677], ["N", 0.2072, 0.2504, 0.499], ["La", 0.2241, 0.9747, 0.7677], ["Y", 0.4903, 0.2872, 0.6434], ["O", 0.0246, 0.3379, 0.7174], ["La", 0.754, 0.4833, 0.8861], ["La", 0.7721, 0.2564, 0.8153], ["O", 0.6336, 0.3504, 0.9204], ["O", 0.9239, 0.7848, 0.8523], ["La", 0.5288, 0.7678, 0.7604], ["La", 0.9693, 0.7747, 0.6074], ["O", 0.7734, 0.1803, 0.7539], ["La", 0.0311, 0.742, 0.7363], ["O", 0.1098, 0.6339, 0.6074]]}, "structure_after_r2scan": {"lattice_angstrom": [[12.219, 0.0, 0.0], [0.0, 12.219, 0.0], [0.0, 0.0, 35.015]], "sites_fractional": [["In", 0.9762, 0.9813, 0.4366], ["In", 0.2721, 0.2632, 0.4347], ["In", 0.0129, 0.5151, 0.4354], ["In", 0.2476, 0.7335, 0.4431], ["In", 0.5442, 0.0467, 0.4343], ["In", 0.7095, 0.2155, 0.4355], ["In", 0.4985, 0.4838, 0.4502], ["In", 0.7651, 0.7763, 0.4357], ["As", 0.1273, 0.3752, 0.3925], ["As", 0.3802, 0.1248, 0.3915], ["As", 0.1302, 0.8766, 0.3967], ["As", 0.3866, 0.6232, 0.3989], ["As", 0.625, 0.3801, 0.3967], ["As", 0.8749, 0.1286, 0.3946], ["As", 0.6222, 0.8789, 0.3934], ["As", 0.873, 0.6284, 0.3934], ["In", 0.0012, 0.251, 0.3495], ["In", 0.2492, 1.0, 0.3496], ["In", 0.0034, 0.7524, 0.3502], ["In", 0.2571, 0.5077, 0.3517], ["In", 0.5045, 0.2569, 0.3496], ["In", 0.7513, 0.9998, 0.3495], ["In", 0.4974, 0.7479, 0.351], ["In", 0.7497, 0.4987, 0.3502], ["As", 0.125, 0.125, 0.3053], ["As", 0.375, 0.375, 0.3053], ["As", 0.125, 0.625, 0.3053], ["As", 0.375, 0.875, 0.3053], ["As", 0.625, 0.125, 0.3053], ["As", 0.875, 0.375, 0.3053], ["As", 0.625, 0.625, 0.3053], ["As", 0.875, 0.875, 0.3053], ["In", 0.0, 0.0, 0.2617], ["In", 0.25, 0.25, 0.2617], ["In", 0.0, 0.5, 0.2617], ["In", 0.25, 0.75, 0.2617], ["In", 0.5, 0.0, 0.2617], ["In", 0.75, 0.25, 0.2617], ["In", 0.5, 0.5, 0.2617], ["In", 0.75, 0.75, 0.2617], ["As", 0.125, 0.375, 0.2181], ["As", 0.375, 0.125, 0.2181], ["As", 0.125, 0.875, 0.2181], ["As", 0.375, 0.625, 0.2181], ["As", 0.625, 0.375, 0.2181], ["As", 0.875, 0.125, 0.2181], ["As", 0.625, 0.875, 0.2181], ["As", 0.875, 0.625, 0.2181], ["In", 0.0, 0.25, 0.1745], ["In", 0.25, 0.0, 0.1745], ["In", 0.0, 0.75, 0.1745], ["In", 0.25, 0.5, 0.1745], ["In", 0.5, 0.25, 0.1745], ["In", 0.75, 0.0, 0.1745], ["In", 0.5, 0.75, 0.1745], ["In", 0.75, 0.5, 0.1745], ["As", 0.125, 0.125, 0.1309], ["As", 0.375, 0.375, 0.1309], ["As", 0.125, 0.625, 0.1309], ["As", 0.375, 0.875, 0.1309], ["As", 0.625, 0.125, 0.1309], ["As", 0.875, 0.375, 0.1309], ["As", 0.625, 0.625, 0.1309], ["As", 0.875, 0.875, 0.1309], ["In", 0.9984, 0.9985, 0.0861], ["In", 0.2479, 0.2541, 0.0867], ["In", 0.0038, 0.4976, 0.086], ["In", 0.2548, 0.7431, 0.0865], ["In", 0.5012, 0.9975, 0.0875], ["In", 0.7462, 0.254, 0.0869], ["In", 0.5009, 0.4948, 0.0853], ["In", 0.7542, 0.7503, 0.0868], ["As", 0.1374, 0.386, 0.0379], ["As", 0.373, 0.1232, 0.0448], ["As", 0.1281, 0.8686, 0.0422], ["As", 0.3603, 0.6017, 0.0415], ["As", 0.6212, 0.3669, 0.0367], ["As", 0.8532, 0.1145, 0.0428], ["As", 0.6253, 0.8739, 0.0415], ["As", 0.8891, 0.635, 0.0414], ["In", 0.0077, 0.2331, 0.0123], ["In", 0.2403, 0.0081, 0.0014], ["In", 0.0189, 0.7492, 0.992], ["In", 0.2659, 0.4942, 0.9771], ["In", 0.48, 0.2285, 0.9913], ["In", 0.6874, 0.0308, 0.9942], ["In", 0.4954, 0.7329, 0.007], ["In", 0.7339, 0.5343, 0.0053], ["O", 0.3563, 0.2271, 0.5918], ["La", 0.5496, 0.7139, 0.8752], ["O", 0.5876, 0.6913, 0.8119], ["La", 0.2082, 0.2384, 0.9427], ["La", 0.9758, 0.0191, 0.9407], ["La", 0.0363, 0.408, 0.7758], ["O", 0.2787, 0.22, 0.8822], ["N", 0.581, 0.4771, 0.5244], ["N", 0.3549, 0.577, 0.9313], ["O", 0.9439, 0.4742, 0.8847], ["O", 0.4035, 0.8129, 0.9657], ["O", 0.1536, 0.918, 0.8283], ["N", 0.3713, 0.375, 0.467], ["O", 0.8184, 0.2505, 0.8805], ["O", 0.047, 0.308, 0.5599], ["La", 0.5144, 0.4908, 0.8089], ["O", 0.1641, 0.4182, 0.929], ["N", 0.9553, 0.8245, 0.9445], ["La", 0.3813, 0.2437, 0.5239], ["Y", 0.2208, 0.5762, 0.643], ["O", 0.6097, 0.1379, 0.6476], ["Y", 0.1965, 0.313, 0.5946], ["N", 0.8705, 0.8774, 0.4682], ["La", 0.6916, 0.7502, 0.5438], ["La", 0.9584, 0.9646, 0.8314], ["O", 0.1402, 0.8709, 0.7142], ["La", 0.9667, 0.4856, 0.6765], ["O", 0.1327, 0.631, 0.9683], ["Y", 0.2665, 0.729, 0.9315], ["O", 0.7167, 0.6794, 0.4812], ["O", 0.6088, 0.5984, 0.6465], ["O", 0.5392, 0.5223, 0.8768], ["Y", 0.82, 0.8008, 0.9021], ["N", 0.2286, 0.8124, 0.4968], ["O", 0.8204, 0.3617, 0.648], ["La", 0.0525, 0.9723, 0.6651], ["La", 0.7767, 0.5087, 0.4963], ["Y", 0.496, 0.9788, 0.5391], ["La", 0.7573, 0.9916, 0.6213], ["N", 0.1279, 0.1553, 0.6241], ["O", 0.1079, 0.1134, 0.9852], ["O", 0.799, 0.4662, 0.9544], ["O", 0.3223, 0.0874, 0.8059], ["O", 0.0009, 0.0543, 0.4962], ["La", 0.9956, 0.4873, 0.9478], ["O", 0.2911, 0.4263, 0.5528], ["Y", 0.5063, 0.5141, 0.6892], ["La", 0.4935, 0.018, 0.8121], ["O", 0.3978, 0.651, 0.7082], ["O", 0.8542, 0.5984, 0.7147], ["O", 0.6074, 0.6251, 0.9803], ["O", 0.3732, 0.4408, 0.6447], ["O", 0.563, 0.3464, 0.6884], ["N", 0.3051, 0.0063, 0.5495], ["O", 0.6313, 0.8812, 0.9037], ["O", 0.1212, 0.4184, 0.6369], ["O", 0.3548, 0.8287, 0.8841], ["Y", 0.4624, 0.9527, 0.9326], ["O", 0.2858, 0.0209, 0.943], ["O", 0.7542, 0.7942, 0.6067], ["La", 0.7594, 0.7263, 0.6745], ["La", 0.9411, 0.2239, 0.6194], ["O", 0.3726, 0.8545, 0.7882], ["La", 0.2069, 0.2723, 0.6956], ["O", 0.0582, 0.8411, 0.5503], ["La", 0.4735, 0.2441, 0.8858], ["O", 0.4494, 0.9955, 0.4804], ["O", 0.7051, 0.435, 0.8146], ["O", 0.7975, 0.0781, 0.9502], ["La", 0.0647, 0.0226, 0.564], ["La", 0.5027, 0.0235, 0.6864], ["O", 0.8294, 0.1366, 0.5695], ["N", 0.3797, 0.3364, 0.9582], ["N", 0.6245, 0.5527, 0.5441], ["La", 0.7556, 0.6033, 0.7734], ["Y", 0.9954, 0.2804, 0.8664], ["La", 0.2582, 0.5781, 0.7485], ["La", 0.0106, 0.2587, 0.4962], ["Y", 0.2953, 0.0607, 0.6152], ["O", 0.1495, 0.1175, 0.7288], ["O", 0.6343, 0.8897, 0.6688], ["O", 0.1863, 0.6593, 0.8765], ["O", 0.8618, 0.9713, 0.888], ["O", 0.5462, 0.154, 0.5381], ["La", 0.2778, 0.4875, 0.8752], ["N", 0.2363, 0.3789, 0.752], ["O", 0.142, 0.6919, 0.788], ["La", 0.2532, 0.8014, 0.5654], ["La", 0.4471, 0.5071, 0.5814], ["Y", 0.7284, 0.4831, 0.6142], ["O", 0.9704, 0.2896, 0.9551], ["N", 0.9579, 0.2428, 0.8039], ["La", 0.9867, 0.5004, 0.5649], ["La", 0.8007, 0.0365, 0.5055], ["N", 0.9784, 0.4542, 0.4928], ["O", 0.3567, 0.6044, 0.8156], ["La", 0.0142, 0.7495, 0.4952], ["O", 0.3539, 0.6621, 0.6086], ["O", 0.3652, 0.1585, 0.6708], ["La", 0.6907, 0.2646, 0.5521], ["N", 0.1316, 0.617, 0.461], ["La", 0.9597, 0.1481, 0.738], ["O", 0.9345, 0.5625, 0.7916], ["La", 0.2206, 0.4702, 0.492], ["La", 0.6994, 0.0563, 0.8863], ["La", 0.0151, 0.6303, 0.8448], ["O", 0.9486, 0.9616, 0.7644], ["O", 0.8123, 0.419, 0.5627], ["O", 0.3993, 0.3602, 0.8361], ["O", 0.1292, 0.3956, 0.837], ["O", 0.7128, 0.773, 0.7426], ["La", 0.7233, 0.2427, 0.6885], ["O", 0.6836, 0.9437, 0.5417], ["Y", 0.2691, 0.7587, 0.83], ["La", 0.7501, 0.9596, 0.7541], ["O", 0.4522, 0.0483, 0.8795], ["La", 0.2601, 0.2702, 0.8069], ["O", 0.1705, 0.9192, 0.6145], ["O", 0.0661, 0.1119, 0.8871], ["O", 0.5787, 0.5552, 0.7459], ["O", 0.9401, 0.9588, 0.6063], ["La", 0.2577, 0.9985, 0.4839], ["N", 0.5644, 0.1024, 0.9588], ["O", 0.7281, 0.6545, 0.8878], ["O", 0.7838, 0.2404, 0.4903], ["O", 0.5849, 0.3705, 0.5993], ["N", 0.1213, 0.5975, 0.7], ["O", 0.8933, 0.6611, 0.5416], ["O", 0.554, 0.9648, 0.7512], ["La", 0.5022, 0.7765, 0.6273], ["O", 0.503, 0.8086, 0.5638], ["O", 0.8757, 0.5826, 0.6254], ["N", 0.8736, 0.1083, 0.67], ["O", 0.4141, 0.9369, 0.6387], ["La", 0.5172, 0.4848, 0.946], ["O", 0.5872, 0.1784, 0.8371], ["O", 0.7466, 0.0156, 0.8177], ["La", 0.2494, 0.0284, 0.8733], ["La", 0.7722, 0.2706, 0.9512], ["O", 0.9299, 0.8111, 0.673], ["N", 0.2037, 0.2178, 0.4896], ["La", 0.2098, 0.9613, 0.7641], ["Y", 0.4755, 0.2751, 0.6391], ["O", 0.01, 0.3236, 0.7144], ["La", 0.7427, 0.47, 0.8812], ["La", 0.7538, 0.2392, 0.8101], ["O", 0.6231, 0.3382, 0.9182], ["O", 0.9138, 0.7838, 0.848], ["La", 0.512, 0.7547, 0.7546], ["La", 0.9578, 0.7595, 0.6022], ["O", 0.7564, 0.1651, 0.7486], ["La", 0.0188, 0.7346, 0.7312], ["O", 0.1145, 0.6367, 0.5962]]}, "definitions": "The barrier for holes is the channel's valence edge less the insulator's, and that for electrons is the insulator's conduction edge less the channel's. By our own rule, the glass's valence edge passes over one filled level for every 20 anions, which in oxides usually puts it 0.2 to 0.7 eV under the highest, and with nitrogen can put it further. Its conduction edge passes over up to as many empty levels that are spread over fewer than ten atoms.", "run_times": ["r²SCAN and HSE06 on the channel's crystal in our DFT code (8 atoms): 52 s on 16 vCPUs (AMD EPYC).", "melt, quench and vibrations of the glass with PET-MAD, 6 runs (92 atoms): 670 to 2,050 s each on 4 vCPUs (AMD EPYC, Intel Xeon).", "r²SCAN relaxation of the glass in our DFT code, 6 runs (92 atoms): 387 to 1,083 s each on 16 vCPUs (AMD EPYC, Intel Xeon).", "levels of the glass in our DFT code, once with HSE06 and twice with dielectric-dependent PBE0, 6 runs (92 atoms): 293 to 588 s each on 16 vCPUs (AMD EPYC, Intel Xeon).", "melt and quench of the insulator on the channel with PET-MAD, 10 runs (241 atoms): 546 to 1,557 s each on 16 vCPUs (AMD EPYC, Intel Xeon).", "r²SCAN relaxation of the stack in our DFT code, 10 runs (241 atoms): 562 to 1,606 s each on 16 vCPUs (AMD EPYC, Intel Xeon)."]}